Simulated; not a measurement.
{"material": "P4/mmm MnIr(101) on Pm-3m TbHg(111)", "family": "joints between two conductors", "design": {"substrate": "TbHg", "film": "MnIr", "fit": 1}, "method": "One abrupt interface between two stoichiometric slabs in vacuum, at 0 K, with the film strained to the substrate. Indices are on the axes of each space group's standard setting. Each crystal was relaxed beforehand in r²SCAN+rVV10 in VASP. The learned potential PET-MAD ranked its faces and endings, and with D3 chose the arrangement, and but for magnetic metals and some other magnets set the film's thinning and inner displacements and each slab's far face, which DFT holds as they are. r²SCAN+rVV10 in our DFT code (PAW, 480 eV, dipole correction) relaxed up to 6 Å on each side of the interface, and the same atoms of each slab alone, for up to three pairs of endings. The values are those of the pair with the highest work of separation less the cost of its two cuts, which is the potential's less what the bare slabs gain in DFT.", "check_against_measurements": {"summary": "The works were compared with published values for 30 pairs. The 6 pairs of solid elements, whose values rest on estimated surface energies, were 0.27 J/m² off (root mean square), but the 24 of a metal on a carbide, nitride or boride, mostly measured as liquid drops and then raised by 28% (the median by which the solid metals' calculated surface energies exceed their liquids' measured surface tensions), were 1.3 J/m² too high on average, and their differences hardly beat predicting none (1.15 against 1.26 J/m²). The work functions of 41 faces, nearly all of elements, were 0.31 eV off, and 0.11 eV too low on average. Works between other compounds, and the distance, are unchecked. About a fifth of the library was added after this comparison: most of its magnets, ordered alloys and semimetals, every crystal of over 24 atoms, and those with Pr, Nd or a noble gas.", "properties": {"work of separation": {"bar": "missed, with an error in a change of 1.18 J/m², against a bar of 0.45 and 1.44 for predicting no change", "least_change_taken_as_resolved": "1.45 J/m²"}, "contact potential": {"bar": "missed, with an error in a change of 0.41 eV, against a bar of 0.30 and 0.82 for predicting no change", "least_change_taken_as_resolved": "0.45 eV"}}}, "known_limit": "Where our DFT code holds a lanthanide's 4f shell in the core, it uses pslibrary's PAW files with an added f projector. That projector was set by agreement with VASP, so a repeat in VASP isn't wholly independent.", "warnings": ["r²SCAN often makes a magnetic metal's moments too large, as it may MnIr's.", "The 4f electrons of Tb are held in the core, as for a trivalent atom, by pslibrary's PAW files with an added f projector that was set by agreement with VASP.", "Nothing tests how far the two crystals would react in time, or whether this interface could be grown. Other faces, endings or oxygen contents can give very different values."], "substrate": {"formula": "TbHg", "space_group": "Pm-3m", "lattice_lengths_A": [3.695, 3.695, 3.695], "face": "(111)", "cells_in_the_ending": 1, "outer_planes_before_relaxing": "Hg, Tb at 1.1 Å, Hg at 2.1 Å", "on_the_relaxed_bare_face": "each element's outermost atom lies at a depth of 0.0 Å for Hg and 0.8 Å for Tb", "bare_work_function_eV": 3.88}, "film": {"formula": "MnIr", "space_group": "P4/mmm", "lattice_lengths_A": [2.728, 2.728, 3.598], "face": "(101)", "cells_in_the_ending": 1, "outer_planes_before_relaxing": "Mn₂Ir₂, Mn₂Ir₂ at 2.2 Å", "on_the_relaxed_bare_face": "each element's outermost atom lies at a depth of 0.0 Å for Mn and 0.1 Å for Ir", "note": "The lattice lengths are the unstrained crystal's, and the bare levels the strained film's.", "bare_work_function_eV": 5.11}, "fit": "1 cell of MnIr(101) on 1 of TbHg(111), with [1-1-1] along [10-1], in 23.6 Å² and 36 atoms; the film is strained by +0.2% and −4.2% in the plane and +2.2% along its normal", "values": {"work_of_separation_J_per_m2": 3.14, "shortest_distance_across_A": 2.72, "contact_potential_eV": 1.24}, "standard_errors": {}, "definitions": {"work_of_separation_J_per_m2": "The energy to part the interface into two relaxed slabs, with the film still strained.", "shortest_distance_across_A": "The shortest distance between an atom of the substrate and one of the film.", "contact_potential_eV": "The film's work function less the substrate's, on the bare faces that join."}, "search": ["the learned potential PET-MAD, with D3's dispersion, relaxed 32 placings of 2 pairs of endings, and has a work of separation of 3.25 J/m² for this one", "TbHg ends, before relaxing and in one cell of its face, in Hg, Tb at 1.1 Å, Hg at 2.1 Å", "MnIr ends, before relaxing and in one cell of its face, in Mn₂Ir₂, Mn₂Ir₂ at 2.2 Å", "MnIr's (101) is (111) on the fcc-like axes that are often used for it", "the potential has no spin, and was given Y in place of Tb and V in place of Mn", "in the search, magnetic MnIr kept its bulk's structure throughout"], "other_endings": ["in the same DFT with TbHg ending in Tb, Hg at 1.1 Å, Tb at 2.1 Å, which ranks 0.23 J/m² behind: contact potential +2.35 eV and work of separation 2.90 J/m², with a bare work function of 2.77 eV for TbHg and Ir–Tb nearest across (its joined cell's furthest atom, of Hg, moved 0.46 Å)"], "bonding": "shortest distance across 2.72 Å (Mn–Hg, the film's atom first); contacts within 1.17 times their covalent radii and 0.7 Å of both atoms' shortest: Mn–Hg 4.2 per nm² at 2.72 Å, Ir–Hg 8.5 per nm² at 2.82–2.83 Å, Ir–Tb 8.5 per nm² at 2.89–2.90 Å, Mn–Tb 4.2 per nm² at 3.20 Å", "magnetism": ["bulk MnIr is antiferromagnetic, with 3.4 µB on Mn, which came lowest from 6 collinear starts in VASP's r²SCAN before it was relaxed, by 252 meV for each magnetic atom; longer and non-collinear orders weren't tried, and the real crystal's may differ", "in our DFT code's spheres, which differ from VASP's, its magnetic atoms nearest the interface have 3.5 to 3.8 µB on Mn, against 3.8 µB on Mn at the bare face; inside the slab they have 3.3 µB on Mn", "MnIr's cells are counted as magnetic ones, and its slab's moments needn't cancel", "with spins started as in the bulk, the joined cell has −0.4 µB, and its parts 0.0"], "moments_of_the_structures_atoms_bohr_magnetons": [0.01, 0.0, 0.01, 0.0, 0.01, 0.0, 0.01, 0.01, -0.0, -0.01, -0.01, 0.01, 3.73, 0.0, -3.73, 0.01, 3.37, 0.01, -3.37, 0.01, 3.27, 0.0, -3.26, 0.0, 3.25, -0.0, -3.23, -0.01, 3.31, 0.03, -3.36, 0.03, 3.46, -0.08, -3.77, -0.08], "structure": {"cell_A": [[5.225, 0.0, 0.0], [-2.612, 4.525, 0.0], [0.0, 0.0, 38.4]], "symbols": "Tb Hg Tb Hg Tb Hg Tb Hg Tb Hg Tb Hg Mn Ir Mn Ir Mn Ir Mn Ir Mn Ir Mn Ir Mn Ir Mn Ir Mn Ir Mn Ir Mn Ir Mn Ir", "substrate_atoms": 12, "positions_from_the_learned_potential_A": [[2.61, 4.52, 6.85], [-0.0, 3.01, 7.53], [2.61, 1.5, 8.83], [2.61, 4.52, 9.9], [0.0, 3.01, 11.03], [2.61, 1.51, 12.07], [0.0, 0.0, 13.14], [0.0, 3.02, 14.25], [2.63, 1.51, 15.2], [0.06, 0.04, 16.34], [-0.02, 3.0, 17.82], [2.52, 1.45, 18.09], [0.41, 0.23, 31.55], [1.71, 2.49, 31.55], [-0.9, 2.49, 31.55], [3.02, 0.23, 31.55], [0.53, 3.31, 29.33], [4.45, 1.05, 29.33], [1.84, 1.05, 29.33], [3.14, 3.31, 29.33], [3.27, 1.88, 27.11], [-0.65, 4.14, 27.11], [1.96, 4.14, 27.11], [0.66, 1.88, 27.11], [0.78, 0.44, 24.89], [2.09, 2.7, 24.89], [-0.53, 2.7, 24.89], [3.39, 0.44, 24.89], [0.9, 3.53, 22.66], [-0.4, 1.27, 22.66], [2.21, 1.27, 22.66], [-1.71, 3.53, 22.66], [3.64, 2.09, 20.44], [-0.28, 4.36, 20.44], [2.33, 4.36, 20.44], [1.03, 2.09, 20.44]], "relaxed_positions_A": [[2.61, 4.52, 6.85], [-0.0, 3.01, 7.53], [2.61, 1.5, 8.83], [2.61, 4.52, 9.9], [0.0, 3.01, 11.03], [2.61, 1.51, 12.07], [0.0, 0.0, 13.14], [0.02, 3.01, 14.23], [2.61, 1.5, 15.21], [-0.0, -0.0, 16.34], [-0.06, 2.96, 17.9], [2.52, 1.43, 18.13], [0.51, 0.28, 31.47], [1.81, 2.55, 31.47], [-0.8, 2.55, 31.47], [3.12, 0.28, 31.47], [0.63, 3.37, 29.25], [4.55, 1.11, 29.25], [1.94, 1.11, 29.25], [3.24, 3.37, 29.25], [3.37, 1.94, 27.03], [-0.55, 4.2, 27.03], [2.06, 4.2, 27.03], [0.75, 1.94, 27.03], [0.84, 0.47, 24.86], [2.15, 2.74, 24.85], [-0.47, 2.73, 24.83], [3.45, 0.47, 24.85], [0.92, 3.54, 22.6], [-0.37, 1.27, 22.65], [2.24, 1.28, 22.68], [-1.68, 3.55, 22.66], [3.61, 2.08, 20.55], [-0.33, 4.34, 20.43], [2.28, 4.32, 20.3], [0.99, 2.05, 20.43]], "largest_force_eV_per_A": 0.031}, "run_times": ["structure search with the learned potential PET-MAD and D3 (36 atoms): 107 s on 16 vCPUs (AMD EPYC).", "r²SCAN+rVV10 relaxation of a slab in our DFT code, 5 runs (12 to 36 atoms): 32 to 911 s each on 16 vCPUs (AMD EPYC, Intel Xeon).", "r²SCAN+rVV10 single point of a slab in our DFT code, 5 runs (12 to 36 atoms): 13 to 222 s each on 16 vCPUs (AMD EPYC, Intel Xeon)."]}